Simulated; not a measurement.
{"formula": "CeRhAs", "space_group": "Pnma", "property": "the elastic constants, and the bulk, shear and Young's moduli", "method": {"name": "small strains, starting from the crystal as relaxed in SCAN", "program": "VASP 6.6.1", "run_in": "SCAN", "as_run": ["VASP strained the relaxed crystal, in SCAN."], "by_quantity": ["bulk modulus: SCAN, Hill's mean"], "in_general": "The cell is strained slightly along each independent direction, its atoms are relaxed, and the elastic constants are read from the stresses, in the ground state's own method and magnetic order. The moduli are Hill's means for a dense polycrystal at 0 K. They say how a perfect crystal gives at first, and nothing of when it yields or breaks. Our DFT code, VASP or ABINIT gives the forces and stresses, and our own scripts fit the constants to them. Outside our DFT code they also relax the atoms, and they correct VASP's stress for its cutoff."}, "notes": ["VASP strained the relaxed crystal, in SCAN."], "caution": "Some of these results are doubtful; see the notes after them.", "structure": {"cell": {"a": 7.595, "b": 4.368, "c": 7.156}, "sites": [["Ce", "4c", -0.0095, 0.25, 0.2282], ["Rh", "4c", 0.252, 0.25, 0.5622], ["As", "4c", 0.283, 0.25, 0.9068]], "relaxed_in": "SCAN", "starting_structure": "a measured one from the Crystallography Open Database"}, "values": {"bulk_modulus_in_GPa": 117, "shear_modulus_in_GPa": 37, "Young's_modulus_in_GPa": 100}, "notes_on_the_results": {"notes": ["Elastic constants in GPa (atoms relaxed under strains of about 2%, x along a and y in the plane of a and b): C₁₁ = 126, C₁₂ = 63.7, C₁₃ = 89.2, C₂₂ = 187, C₂₃ = 159, C₃₃ = 228, C₄₄ = 36.9, C₅₅ = 38.4, C₆₆ = 42.1.", "A polycrystal, by Hill's mean: bulk modulus 117 GPa, shear modulus 36.7 GPa, Young's modulus 99.6 GPa, Poisson's ratio 0.36.", "A strain moves atoms by up to 0.06 Å, so a constant may depend on the strain's size."]}, "run_times": {"this_calculation": ["The learned potential PET-OMat, finite-difference Hessian to precondition DFT's relaxation, 7 runs (12 atoms): 9 to 13 s each on 4 vCPUs, summing to 67 s.", "VASP, SCAN relaxation in a fixed cell for the elastic constants, 7 runs (12 atoms, 832 k-points): from 31 min (2 steps) to 2.9 h (6 steps) on 32 vCPUs, summing to 13 h.", "VASP, SCAN single point for the elastic constants (12 atoms, 832 k-points): 46 min on 16 vCPUs (AMD EPYC).", "Together these used 413 vCPU-hours."]}}